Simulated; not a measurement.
{"formula": "CuAl2", "space_group": "I4/mcm", "property": "the bulk modulus, at the volume where the RPA's energy is least", "method": {"name": "the RPA on the bulk modulus, starting from the crystal as relaxed in r²SCAN", "program": "VASP 6.6.1; our DFT code", "by_quantity": ["bulk modulus: RPA"], "in_general": "Exact exchange plus correlation in the random-phase approximation (RPA), on r²SCAN's orbitals, at five volumes, without vibrations. The ground state's own method gives the curve's shape. Against measurements listed by Goldzak et al. (2022) and Levämäki et al. (2014), it missed on average by 2% for seven simple insulators, 4% for ten nonmagnetic transition metals and 7% for five soft metals. r²SCAN missed by 3, 8 and 6%. VASP gives the exchange and correlation energies, or our DFT code for a soft metal, and in a check the other repeats them. Our own scripts choose the cells, combine and extrapolate the runs, and fit the curve.", "caveats": ["The correlation of the outer core of aluminium is left out. In our earlier tests, on PBE's orbitals, that left the volume too large by 0.7% in AlP, 1.1% in AlN and 2.5% in AlAs, and the error allows for it.", "The error is judged from the energies' scatter and their changes with the settings, and from the error of the volume, on which a modulus depends steeply. It leaves out the RPA's own error."]}, "notes": ["VASP calculated the energy by the RPA, with exact exchange, on r²SCAN's orbitals, at 11.79, 13.03, 14.40, 15.91 and 17.59 Å³ per atom. The cell's shape changes as it does under a slight pressure in r²SCAN. At each volume, r²SCAN relaxed the atoms.", "The correlation of the outer core of aluminium is left out. In our earlier tests, on PBE's orbitals, that left the volume too large by 0.7% in AlP, 1.1% in AlN and 2.5% in AlAs, and the error allows for it.", "The error is judged from the energies' scatter and their changes with the settings, and from the error of the volume, on which a modulus depends steeply. It leaves out the RPA's own error. The calculations went as far as 64 k-points."], "structure": {"cell": {"a": 5.997, "c": 4.805}, "sites": [["Cu", "4a", 0, 0, 0.25], ["Al", "8h", 0.1594, 0.6594, 0]], "relaxed_in": "r²SCAN", "starting_structure": "a measured one from the Crystallography Open Database"}, "values": {"bulk_modulus_by_the_RPA_in_GPa": 96}, "notes_on_the_results": {"notes": ["Bulk modulus by the RPA: 96 ± 14 GPa, at zero pressure and without vibrations. That is at 14.90 Å³ per atom, where its energy is least.", "From the same cells r²SCAN gives 114 GPa, at its own 14.40 Å³ per atom, and 97 at the RPA's volume.", "At those volumes the RPA's energy lies 290, 79, 0, 3 and 97 meV per atom above the lowest of them, and r²SCAN's figures are 241, 55, 0, 47 and 172.", "r²SCAN's curve is scaled and tilted to fit the RPA's energies, which scatter about it by 5.2 meV per atom. The symmetry is kept, so nothing here tests whether the crystal is stable."], "on_the_method": {"uncertainty_of_the_calculation": {"bulk modulus": "13.3 GPa"}}}, "run_times": {"this_calculation": ["Our DFT code, r²SCAN relaxation in a fixed cell, 5 runs (6 atoms, 10×10×10 k-mesh): from 5 s (1 step) to 22 s (3 steps) on 16 vCPUs, summing to 48 s.", "Our DFT code, r²SCAN relaxation in a fixed cell, 2 runs (6 atoms, 10×10×10 k-mesh): 7 s (1 step) and 14 s (3 steps) on 4 vCPUs (Intel Xeon)."]}}